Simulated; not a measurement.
{"formula": "Sr2La2MgMnO8", "space_group": "P4/mmm", "property": "electric field gradients and quadrupole couplings", "method": {"name": "r²SCAN+U (U = 1.7 eV on Mn)", "program": "dft", "known_error": "In our tests on 74 crystals, none a known magnet or with a U, 83 quadrupole couplings lay typically 10% from the measured ones, but small ones can be far off, and in four salts with nearly degenerate d orbitals Fe's Mössbauer splittings were mostly 1.6 to 3 times too large."}, "notes": ["The gradients are for atoms at rest. Vzz is the tensor's principal value of largest size. A coupling is the size of eQVzz/h, for the isotope's tabulated quadrupole moment Q (Stone, IAEA, INDC(NDS)-0833, 2021). A site's number counts its element's sites in the structure's order.", "The gradients are those of the magnetic state, whose order, uneven filling of the orbitals or slight distortion can give a site a gradient or an asymmetry that the structure's symmetry forbids. Where it makes a site's atoms differ, the largest is given. An NQR line leaves out the hyperfine field of that order, which would split it.", "The remaining notes are on the crystal's structure and ground state.", "In our tests on oxides, the gap in r²SCAN with a U missed measured ones by 0.5 eV on average, and was about as often too wide as too narrow.", "r²SCAN+U can choose the wrong magnetic order, or give one to a crystal that really has none."], "values": {"sites": {"Sr": {"Vzz_1e21_V_per_m2": -6.65, "asymmetry": 0.0, "isotope": "87Sr", "quadrupole_coupling_size_MHz": 49.1, "highest_NQR_line_MHz": 8.18}, "La": {"Vzz_1e21_V_per_m2": -2.74, "asymmetry": 0.0, "isotope": "139La", "quadrupole_coupling_size_MHz": 13.6, "highest_NQR_line_MHz": 2.92}, "Mg": {"Vzz_1e21_V_per_m2": 3.5, "asymmetry": 0.0, "isotope": "25Mg", "quadrupole_coupling_size_MHz": 16.8, "highest_NQR_line_MHz": 5.05}, "Mn": {"Vzz_1e21_V_per_m2": -3.16, "asymmetry": 0.0, "Vzz_axis": "along c (towards a neighbouring O)", "isotope": "55Mn", "quadrupole_coupling_size_MHz": 25.2, "highest_NQR_line_MHz": 7.56}, "O1": {"Vzz_1e21_V_per_m2": 12.3, "asymmetry": 0.05, "isotope": "17O", "quadrupole_coupling_size_MHz": 7.64, "highest_NQR_line_MHz": 2.29}, "O2": {"Vzz_1e21_V_per_m2": -4.54, "asymmetry": 0.15, "isotope": "17O", "quadrupole_coupling_size_MHz": 2.81, "highest_NQR_line_MHz": 0.84}, "O3": {"Vzz_1e21_V_per_m2": -3.83, "asymmetry": 0.0, "isotope": "17O", "quadrupole_coupling_size_MHz": 2.37, "highest_NQR_line_MHz": 0.712}, "O4": {"Vzz_1e21_V_per_m2": 7.98, "asymmetry": 0.0, "isotope": "17O", "quadrupole_coupling_size_MHz": 4.94, "highest_NQR_line_MHz": 1.48}}}, "structure": {"cell": {"a": 3.819, "c": 12.6}, "sites": [["Sr", "2g", 0, 0, 0.3604], ["La", "2h", 0.5, 0.5, 0.139], ["Mg", "1a", 0, 0, 0], ["Mn", "1d", 0.5, 0.5, 0.5], ["O", "2e", 0, 0.5, 0.5], ["O", "2f", 0, 0.5, 0], ["O", "2g", 0, 0, 0.1718], ["O", "2h", 0.5, 0.5, 0.3439]], "relaxed_in": "r²SCAN+U (U = 1.7 eV on Mn)", "starting_structure": "a calculated one from the Alexandria database"}, "ground_state": {"method": "r²SCAN+U", "program": "dft", "energy_above_hull_meV_per_atom": 78, "magnetic_order": "antiferromagnetic"}, "notes_on_the_results": {"notes": ["By Löwdin's projections, Mn's d orbitals hold 4.99 electrons, and dxy + dx²−y² − (dxz + dyz)/2 − dz² is −0.12, with z along the axis of Vzz. These counts move charge from anions to cations, so they compare only between sites with like neighbours, and to about 0.03 electron. A positive imbalance makes Vzz more positive, but uneven p orbitals, which aren't counted, often outweigh it.", "The remaining notes are on the crystal's structure and ground state.", "The crystal lies 78 meV per atom above another structure of this formula, one from the Materials Project in space group Pmm2."]}, "run_times": {"this_property": ["r²SCAN+U single point with electric field gradients (28 atoms, 100 k-points, spin-polarised): 31 s on 16 vCPUs (Intel Xeon).", "r²SCAN+U single point (28 atoms, 100 k-points, spin-polarised): 27 s on 16 vCPUs (Intel Xeon).", "Together these used 15 vCPU-minutes."]}}